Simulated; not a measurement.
{"material": "Hf0.5Zr0.5O2 with In on 3.12% of the cation sites and Ta on 3.12% of the cation sites, stress-free", "wanted": "its permittivity, stiffness and piezoelectric constants", "series": ["Hf0.5Zr0.5O2 with 1 X on cation sites and 1 Ta on cation sites, in a cell of 32 formula units, stress-free: the element X changes", "Fluorite oxides with 1 In on cation sites and 1 Ta on cation sites, in a cell of 32 formula units, stress-free: the host changes", "Hf0.5Zr0.5O2 with n In on cation sites and n Ta on cation sites, in a cell of 32 formula units, stress-free: the number n changes"], "method": "Plane-wave PAW DFT in our DFT code, at 0 K, in a neutral periodic cell of 32 formula units, Hf15Zr15InTaO64, with a smooth cutoff centred at 570 eV (510 in HSE06). Structures were searched with the learned potential PET-MAD, and relaxed on the forces of r²SCAN+rVV10. The cations are in one fixed quasi-random arrangement. The search for the tetragonal phase leans against forms in which Hf and Zr lose their eighth bond, so such a form can lie lower. The cell's edges are relaxed and its angles held, but for the monoclinic one. Values in r²SCAN, PBEsol, LDA and HSE06 are each relaxed again in that functional, on its own lattice. Gaps are between the last filled and the first empty level on four k-points that include Γ, after a search for lower electronic states. Optical permittivities and Born charges are by perturbation theory, on k-points that our DFT code refines. The ions' harmonic response, the stiffness and the Berry phases are by finite differences on the k-point (¼, ¼, ¼), and in HSE06 on those four points.", "definitions": "Permittivities are relative and at fixed strain, stiffnesses are at fixed field, and piezoelectric constants are the proper ones. All are those of one domain, with no part from moving walls, hopping defects or a change of phase. Axes 1, 2 and 3 are x, y and z, which lie along or near each cell's a, b and c. In the polar phase a is the long axis, and c points along the polarisation as counted from the fluorite structure. The tetragonal phase has a cell like the fluorite's, and its fourfold axis is that of its largest shift, which is usually a. d33f is along c, with the plane across it clamped. A mean is a third of the trace. The effective polar frequency is that at which one vibration with all the Born charges' strength would give the ions' part of the permittivity. The shifts are means along axis 3, for a field or a strain along it, and linearity is tested only there. Coordinations are Hoppe's effective ones.", "known_errors": ["Mean errors of r²SCAN+rVV10 against measurements at room temperature, with marks that were set beforehand: monoclinic and polar fluorites' static permittivity, 17% on 4 values (mark 25%); bulk yttria-stabilised zirconia's static permittivity, 21% on 4 values (mark 20%) and 44% on 1 change with doping, which misses; doped tetragonal and cubic films' static permittivity, 41% on 6 values (mark 25%), which misses; yttria-stabilised zirconia's optical permittivity, 9% on 1 value (mark 10%).", "For HfO2 and its alloys alone, the sizes were off by these amounts: static permittivity −31 to +145% (8 values).", "For ZrO2 and its alloys alone, the sizes were off by these amounts: static permittivity −11 to +27% (6 values); optical permittivity +9% (1 value).", "Laboratories differ by up to about half on these permittivities. Stiffnesses, piezoelectric constants, strained films and uncompensated vacancies weren't checked against measurements.", "Against denser k-meshes, in one or two doped cells, the semilocal permittivities, stiffnesses and e33 moved by 0.2% at most, and the shears' e by under 2%, but the one k-point splits tetragonal HfO2's two equal principal values by up to 6%.", "In 16 polar cells VASP, along our DFT code's patterns of shifts, differed on average by 2.9% in the ions' part of ε33, 3.7% in e33 and 0.6% in C33.", "In 3 doped hafnias, the standard deviation between two or three quasi-random arrangements was 0 to 2% in the monoclinic phase's mean static permittivity, 1 to 5% in the polar one's, 18 to 39% in the tetragonal one's and 7 to 43% in e33.", "In 5 doped zirconias, the standard deviation between two or three quasi-random arrangements was 0 to 1% in the monoclinic phase's mean static permittivity, 1 to 10% in the polar one's, 2 to 7% in the tetragonal one's and 3 to 32% in e33."], "doubts": ["Some of these results are doubtful; see the notes after them."], "phases": {"polar orthorhombic (Pca2₁)": {"mean_static_permittivity": {"r²SCAN+rVV10": 23.0, "r²SCAN": 23.8, "PBEsol": 24.4, "LDA": 22.9, "HSE06": 22.9}, "static_permittivity_11_22_33": {"r²SCAN+rVV10": [20.2, 24.9, 23.9], "r²SCAN": [20.7, 26.0, 24.8], "PBEsol": [21.5, 26.9, 24.8], "LDA": [20.3, 25.2, 23.1], "HSE06": [19.8, 24.9, 24.0]}, "mean_optical_permittivity": {"r²SCAN+rVV10": 4.91, "r²SCAN": 4.89, "PBEsol": 5.35, "LDA": 5.35, "HSE06": 4.56}, "e33_C_per_m2": {"r²SCAN+rVV10": -1.53, "r²SCAN": -1.41, "PBEsol": -1.45, "LDA": -1.61, "HSE06": -1.39}, "e31_C_per_m2": {"r²SCAN+rVV10": -1.77, "r²SCAN": -2.1, "PBEsol": -1.71, "LDA": -1.37, "HSE06": -2.16}, "e32_C_per_m2": {"r²SCAN+rVV10": -1.65, "r²SCAN": -1.68, "PBEsol": -1.58, "LDA": -1.52, "HSE06": -1.61}, "e15_C_per_m2": {"r²SCAN+rVV10": -0.26, "r²SCAN": -0.33, "PBEsol": -0.26, "LDA": -0.18, "HSE06": -0.35}, "e24_C_per_m2": {"r²SCAN+rVV10": 0.67, "r²SCAN": 0.66, "PBEsol": 0.71, "LDA": 0.73, "HSE06": 0.57}, "d33_pm_per_V": {"r²SCAN+rVV10": -2.3, "r²SCAN": -1.7, "PBEsol": -2.2, "LDA": -2.9, "HSE06": -1.7}, "d31_pm_per_V": {"r²SCAN+rVV10": -3.1, "r²SCAN": -4.6, "PBEsol": -3.1, "LDA": -1.6, "HSE06": -5.0}, "d32_pm_per_V": {"r²SCAN+rVV10": -2.2, "r²SCAN": -2.1, "PBEsol": -2.2, "LDA": -2.1, "HSE06": -1.7}, "d15_pm_per_V": {"r²SCAN+rVV10": -2.8, "r²SCAN": -3.9, "PBEsol": -3.0, "LDA": -1.9, "HSE06": -4.1}, "d24_pm_per_V": {"r²SCAN+rVV10": 7.3, "r²SCAN": 7.4, "PBEsol": 8.4, "LDA": 8.1, "HSE06": 6.1}, "d33f_pm_per_V": {"r²SCAN+rVV10": -3.97, "r²SCAN": -3.62, "PBEsol": -3.9, "LDA": -4.21, "HSE06": -3.47}, "C11_C22_C33_GPa": {"r²SCAN+rVV10": [383, 400, 387], "r²SCAN": [355, 398, 390], "PBEsol": [368, 383, 372], "LDA": [408, 403, 384], "HSE06": [350, 409, 400]}, "C23_C13_C12_GPa": {"r²SCAN+rVV10": [130, 112, 149], "r²SCAN": [129, 102, 137], "PBEsol": [128, 112, 146], "LDA": [137, 129, 167], "HSE06": [131, 98, 135]}, "C44_C55_C66_GPa": {"r²SCAN+rVV10": [92, 92, 132], "r²SCAN": [90, 86, 127], "PBEsol": [85, 86, 125], "LDA": [90, 96, 135], "HSE06": [93, 84, 127]}, "Hill_bulk_and_shear_moduli_GPa": {"r²SCAN+rVV10": [217, 113], "r²SCAN": [208, 110], "PBEsol": [210, 107], "LDA": [228, 113], "HSE06": [209, 112]}, "gap_eV": {"r²SCAN+rVV10": 4.2, "r²SCAN": 4.21, "PBEsol": 3.69, "LDA": 3.69, "HSE06": 5.39}, "lattice_constants_A": {"r²SCAN+rVV10": [5.25, 5.037, 5.063], "r²SCAN": [5.267, 5.048, 5.079], "PBEsol": [5.243, 5.032, 5.057], "LDA": [5.197, 4.995, 5.014], "HSE06": [5.258, 5.043, 5.072]}, "what_explains_them_in_r²SCAN+rVV10": {"volume_per_cation_site_A3": 33.47, "density_g_per_cm3": 8.318, "by_element": {"In": {"coordination": 6.6, "bond_A": 2.198, "bader_charge_e": 2.04, "mean_born_charge_e": 3.7, "shift_against_O_pm_per_MV_per_cm": 0.79, "shift_against_O_pm_per_percent_of_strain": -1.34}, "Hf": {"coordination": 6.8, "bond_A": 2.132, "bader_charge_e": 2.73, "mean_born_charge_e": 5.25, "shift_against_O_pm_per_MV_per_cm": 0.75, "shift_against_O_pm_per_percent_of_strain": -1.08}, "Zr": {"coordination": 6.7, "bond_A": 2.144, "bader_charge_e": 2.69, "mean_born_charge_e": 5.33, "shift_against_O_pm_per_MV_per_cm": 0.79, "shift_against_O_pm_per_percent_of_strain": -1.13}, "Ta": {"coordination": 6.6, "bond_A": 2.046, "bader_charge_e": 3.04, "mean_born_charge_e": 6.25, "shift_against_O_pm_per_MV_per_cm": 0.69, "shift_against_O_pm_per_percent_of_strain": -1.05}, "O": {"coordination": 3.4, "bond_A": 2.135, "bader_charge_e": -1.35, "mean_born_charge_e": -2.64}}, "anions'_mean_polar_shift_A": 0.287, "effective_polar_frequency_per_cm": 308, "ions'_part_of_the_permittivity_33": {"linear": 19.1, "between fields of ±1 MV/cm": 19.1}, "with_the_ions_clamped": {"e33_C_per_m2": 0.64, "C33_GPa": 438}, "ions'_part_of_e33_C_per_m2": {"linear": -2.17, "between strains of ±0.5%": -2.17}}}, "tetragonal (P4₂/nmc)": {"mean_static_permittivity": {"r²SCAN+rVV10": 74.0, "r²SCAN": 90.1, "PBEsol": 80.2, "LDA": 58.4, "HSE06": 74.2}, "static_permittivity's_principal_values": {"r²SCAN+rVV10": [17.7, 95.6, 108.7], "r²SCAN": [17.7, 95.4, 157.2], "PBEsol": [18.9, 105.1, 116.6], "LDA": [19.0, 74.7, 81.6], "HSE06": [18.0, 86.4, 118.2]}, "mean_optical_permittivity": {"r²SCAN+rVV10": 4.94, "r²SCAN": 4.91, "PBEsol": 5.39, "LDA": 5.41, "HSE06": 4.6}, "gap_eV": {"r²SCAN+rVV10": 4.44, "r²SCAN": 4.45, "PBEsol": 3.94, "LDA": 3.92, "HSE06": 5.64}, "lattice_constants_A": {"r²SCAN+rVV10": [5.2, 5.065, 5.064], "r²SCAN": [5.225, 5.077, 5.076], "PBEsol": [5.186, 5.059, 5.058], "LDA": [5.119, 5.018, 5.017], "HSE06": [5.207, 5.068, 5.067]}, "share_of_Hf_and_Zr_with_eight_bonds_of_those_that_vacancies_allow": {"r²SCAN+rVV10": 1.0, "r²SCAN": 1.0, "PBEsol": 1.0, "LDA": 1.0, "HSE06": 1.0}, "no_value": {"r²SCAN+rVV10": "It's unstable against some strain, so nothing that rests on its stiffness is given."}, "what_explains_them_in_r²SCAN+rVV10": {"volume_per_cation_site_A3": 33.34, "density_g_per_cm3": 8.35, "by_element": {"In": {"coordination": 6.0, "bond_A": 2.175, "bader_charge_e": 2.03, "mean_born_charge_e": 3.61, "shift_against_O_pm_per_MV_per_cm": 5.24}, "Hf": {"coordination": 6.5, "bond_A": 2.135, "bader_charge_e": 2.74, "mean_born_charge_e": 5.32, "shift_against_O_pm_per_MV_per_cm": 4.92}, "Zr": {"coordination": 6.6, "bond_A": 2.152, "bader_charge_e": 2.7, "mean_born_charge_e": 5.4, "shift_against_O_pm_per_MV_per_cm": 4.92}, "Ta": {"coordination": 5.0, "bond_A": 1.97, "bader_charge_e": 3.02, "mean_born_charge_e": 6.21, "shift_against_O_pm_per_MV_per_cm": 8.17}, "O": {"coordination": 3.2, "bond_A": 2.137, "bader_charge_e": -1.35, "mean_born_charge_e": -2.67}}, "largest_shear_stress_that_the_held_shape_leaves_GPa": 0.5, "anions'_mean_tetragonal_shift_along_a_b_c_A": [0.28, 0.01, 0.01], "effective_polar_frequency_per_cm": 159, "ions'_part_of_the_permittivity_33": {"linear": 102.7, "between fields of ±1 MV/cm": 121.2}}}, "monoclinic (P2₁/c)": {"mean_static_permittivity": {"r²SCAN+rVV10": 18.7, "r²SCAN": 19.0, "PBEsol": 19.6, "LDA": 18.7, "HSE06": 18.3}, "static_permittivity's_principal_values": {"r²SCAN+rVV10": [15.3, 19.6, 21.2], "r²SCAN": [15.7, 19.8, 21.6], "PBEsol": [16.1, 20.4, 22.4], "LDA": [15.2, 19.4, 21.4], "HSE06": [15.4, 18.9, 20.7]}, "mean_optical_permittivity": {"r²SCAN+rVV10": 4.76, "r²SCAN": 4.72, "PBEsol": 5.15, "LDA": 5.16, "HSE06": 4.4}, "Hill_bulk_and_shear_moduli_GPa": {"r²SCAN+rVV10": [178, 97]}, "gap_eV": {"r²SCAN+rVV10": 4.11, "r²SCAN": 4.08, "PBEsol": 3.56, "LDA": 3.57, "HSE06": 5.22}, "lattice_constants_A": {"r²SCAN+rVV10": [5.271, 5.106, 5.205], "r²SCAN": [5.31, 5.131, 5.2], "PBEsol": [5.282, 5.11, 5.192], "LDA": [5.226, 5.064, 5.158], "HSE06": [5.313, 5.136, 5.181]}, "what_explains_them_in_r²SCAN+rVV10": {"angles_deg": [90.0, 90.0, 99.1], "volume_per_cation_site_A3": 34.58, "density_g_per_cm3": 8.051, "by_element": {"In": {"coordination": 6.6, "bond_A": 2.193, "bader_charge_e": 2.04, "mean_born_charge_e": 3.68, "shift_against_O_pm_per_MV_per_cm": 0.52}, "Hf": {"coordination": 6.7, "bond_A": 2.128, "bader_charge_e": 2.72, "mean_born_charge_e": 5.19, "shift_against_O_pm_per_MV_per_cm": 0.53}, "Zr": {"coordination": 6.7, "bond_A": 2.139, "bader_charge_e": 2.68, "mean_born_charge_e": 5.25, "shift_against_O_pm_per_MV_per_cm": 0.54}, "Ta": {"coordination": 6.6, "bond_A": 2.044, "bader_charge_e": 3.04, "mean_born_charge_e": 6.23, "shift_against_O_pm_per_MV_per_cm": 0.56}, "O": {"coordination": 3.4, "bond_A": 2.132, "bader_charge_e": -1.35, "mean_born_charge_e": -2.6}}, "effective_polar_frequency_per_cm": 346, "ions'_part_of_the_permittivity_33": {"linear": 14.7, "between fields of ±1 MV/cm": 14.7}}}}, "changes": {"from": "Hf0.5Zr0.5O2, stress-free", "the polar phase's mean static permittivity": {"r²SCAN+rVV10": 0.1, "r²SCAN": 0.2, "PBEsol": 0.2, "LDA": 0.2, "HSE06": 0.2, "methods_agree_on_the_sign": "too close to tell"}, "the polar phase's e33, in C/m²": {"r²SCAN+rVV10": -0.01, "r²SCAN": -0.04, "PBEsol": -0.01, "LDA": 0.0, "HSE06": -0.04, "methods_agree_on_the_sign": "too close to tell"}, "the polar phase's d33 with its plane clamped, in pm/V": {"r²SCAN+rVV10": -0.09, "r²SCAN": -0.14, "PBEsol": -0.08, "LDA": -0.05, "HSE06": -0.15, "methods_agree_on_the_sign": "too close to tell"}, "the tetragonal phase's mean static permittivity": {"r²SCAN+rVV10": 13.8, "r²SCAN": 12.8, "PBEsol": 16.8, "LDA": 12.2, "HSE06": 11.3, "methods_agree_on_the_sign": "yes"}, "the monoclinic phase's mean static permittivity": {"r²SCAN+rVV10": 0.2, "r²SCAN": 0.2, "PBEsol": 0.2, "LDA": 0.2, "HSE06": 0.2, "methods_agree_on_the_sign": "too close to tell"}}, "r²SCAN+rVV10_structure_of_the_polar_phase": {"cell_A": [[10.5, 0.0, 0.0], [0.0, 10.074, 0.0], [0.0, 0.0, 10.126]], "fractional_positions": {"In": "0.9850 0.9939 0.9974", "Hf": "0.9830 0.9907 0.5011; 0.0156 0.7613 0.2503; 0.9845 0.4911 0.4989; 0.0173 0.2575 0.7476; 0.7335 0.7584 0.5003; 0.7342 0.2586 0.4992; 0.5143 0.7577 0.7477; 0.5159 0.7592 0.2499; 0.4836 0.4916 0.0003; 0.4830 0.4934 0.4987; 0.5164 0.2592 0.7511; 0.2656 0.9898 0.2494; 0.2340 0.7594 0.0008; 0.2327 0.7591 0.4994; 0.2333 0.2575 0.0004", "Zr": "0.0156 0.7595 0.7505; 0.9859 0.4915 0.0005; 0.0166 0.2560 0.2486; 0.7661 0.9910 0.7503; 0.7672 0.9911 0.2513; 0.7364 0.7599 0.0035; 0.7655 0.4920 0.2499; 0.7340 0.2570 0.0018; 0.4847 0.9905 0.9996; 0.4842 0.9920 0.5008; 0.5142 0.2589 0.2508; 0.2647 0.9905 0.7522; 0.2663 0.4909 0.7501; 0.2648 0.4928 0.2497; 0.2347 0.2577 0.4993", "Ta": "0.7671 0.4902 0.7503", "O": "0.8652 0.8499 0.8713; 0.8822 0.8541 0.6231; 0.8675 0.8542 0.3769; 0.8798 0.8503 0.1279; 0.9298 0.5834 0.8112; 0.8129 0.5866 0.5760; 0.9334 0.5912 0.3218; 0.8160 0.5878 0.0666; 0.8607 0.3594 0.8697; 0.8825 0.3573 0.6262; 0.8654 0.3562 0.3759; 0.8842 0.3564 0.1235; 0.9312 0.0924 0.8098; 0.8141 0.0887 0.5653; 0.9352 0.0886 0.3218; 0.8134 0.0915 0.0734; 0.6164 0.8869 0.8739; 0.6330 0.8929 0.6246; 0.6165 0.8926 0.3758; 0.6320 0.8950 0.1258; 0.6867 0.6492 0.8112; 0.5654 0.6609 0.5672; 0.6844 0.6611 0.3199; 0.5673 0.6591 0.0697; 0.6199 0.4000 0.8716; 0.6396 0.3981 0.6288; 0.6158 0.3950 0.3777; 0.6319 0.3949 0.1246; 0.6809 0.1595 0.8206; 0.5657 0.1640 0.5699; 0.6838 0.1616 0.3204; 0.5643 0.1616 0.0680; 0.3673 0.8526 0.8745; 0.3828 0.8533 0.6249; 0.3659 0.8545 0.3746; 0.3846 0.8542 0.1249; 0.4350 0.5899 0.8194; 0.3161 0.5903 0.5681; 0.4349 0.5903 0.3193; 0.3177 0.5900 0.0677; 0.3690 0.3542 0.8746; 0.3871 0.3566 0.6244; 0.3661 0.3572 0.3747; 0.3827 0.3553 0.1237; 0.4348 0.0888 0.8168; 0.3154 0.0882 0.5683; 0.4346 0.0883 0.3185; 0.3160 0.0879 0.0682; 0.1198 0.8923 0.8753; 0.1320 0.8937 0.6249; 0.1161 0.8958 0.3766; 0.1385 0.8882 0.1297; 0.1813 0.6573 0.8213; 0.0656 0.6596 0.5676; 0.1833 0.6613 0.3201; 0.0654 0.6598 0.0696; 0.1155 0.3922 0.8742; 0.1334 0.3949 0.6236; 0.1151 0.3947 0.3746; 0.1346 0.3963 0.1238; 0.1846 0.1617 0.8180; 0.0651 0.1608 0.5686; 0.1859 0.1598 0.3189; 0.0698 0.1651 0.0705"}}, "notes_on_the_results": {"doubts": ["In r²SCAN+rVV10 the tetragonal cell would deform if it were wholly free, so its permittivity is only that of a held cell. The other methods weren't tested for that."]}, "run_times": ["one phase's search with PET-MAD, and its r²SCAN+rVV10 relaxations in our DFT code, 6 runs (96 atoms): 186 to 620 s each on 8 vCPUs (AMD EPYC).", "r²SCAN+rVV10 relaxations and responses to fields and strains, for 3 phases, in our DFT code (96 atoms): 246 s on one H200.", "the phases relaxed again in r²SCAN, in our DFT code, with steps from PET-MAD (96 atoms): 200 s on 8 vCPUs (AMD EPYC).", "r²SCAN relaxations and responses to fields and strains, for 3 phases, in our DFT code (96 atoms): 132 s on one H200.", "the phases relaxed again in PBEsol, in our DFT code, with steps from PET-MAD (96 atoms): 162 s on 8 vCPUs (AMD EPYC).", "PBEsol relaxations and responses to fields and strains, for 3 phases, in our DFT code (96 atoms): 120 s on one H200.", "the phases relaxed again in LDA, in our DFT code, with steps from PET-MAD (96 atoms): 125 s on 8 vCPUs (AMD EPYC).", "LDA relaxations and responses to fields and strains, for 3 phases, in our DFT code (96 atoms): 112 s on one H200.", "HSE06 relaxations and responses to fields and strains, for 3 phases, in our DFT code (96 atoms): 466 s on one H200."]}